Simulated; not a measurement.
{"material": "amorphous Ta₆₄Zr₂₀Ti₁₆ oxide", "family": "amorphous high-κ oxides", "design": {"base": "Ta", "second": "Zr", "second_percent": 20, "third": "Ti", "third_percent": 16, "fourth": null, "fourth_percent": 0, "nitrogen": 0}, "nominal_atomic_percent": {"O": 69.88, "Ta": 19.28, "Ti": 4.82, "Zr": 6.02}, "method": "One cell of this glass, which learned potentials quenched from the melt and DFT then relaxed. One cell's values scatter about the glass's. Springs kept the hot anions from pairing. So fast a quench leaves more disorder than a real glass has, and the composition may really crystallise or unmix. VASP then calculated the cells in r²SCAN+rVV10 at one k-point, without spin. A cell counts as relaxed if no force is over 0.15 eV/Å. A learned potential proposes how the ions follow a strain or a field, and directions in which it slides are pinned. That can leave one cell's modulus a fifth too high. The moduli are Voigt's averages, an upper bound. Neighbours are counted within 1.32 times the cation's usual distance to its three nearest anions, and their means are over the cations. The mean bond length averages each kind of bond's median. The formation energy is from the elements' crystals and molecules, whose runs had their own cutoff and k-meshes, with no correction. The electrons' responses are plain r²SCAN's. The spectrum is of independent electrons on a finer mesh, with the empty bands raised by HSE06's shift. Tauc's line is fitted where α is 30,000 to 200,000 per cm, and no gap is given where it ends well below the cells' lowest transitions. The index is at 633 nm, from ε∞ in a finite field, with that spectrum's dispersion.", "check_against_measurements": {"summary": "Against measurements on dense films and bulk glasses of oxides and oxynitrides, this method's mean error, and its root-mean-square error in a change, were: density 1% low and 5% (45 cases); Young's modulus 18% low and 21% (29 cases); index 1% high and 3% (34 cases); dielectric constant κ 3% low and 37% (76 cases); Tauc gap 13% low and 23% (31 cases, and 1 with no value). Over amorphous materials of all sorts, they were 1% high and 2% for 50 bond lengths, and 1% high and 13% for 53 coordination numbers. No formation energy or thermal conductivity was compared.", "properties": {"density": {"bar": "met", "least_change_taken_as_resolved": "12%"}, "Young's modulus": {"bar": "missed, with an error in a change of 21% (23% among films), against a bar of 11% and 64% for predicting no change", "least_change_taken_as_resolved": "26%"}, "refractive index": {"bar": "missed, with an error in a change of 4.1% among films, against a bar of 3.5% and 19% for predicting no change", "least_change_taken_as_resolved": "7%"}, "dielectric constant κ": {"bar": "missed, with an error in a change of 37% (45% among films), against a bar of 15% and 90% for predicting no change", "least_change_taken_as_resolved": "57%"}, "Tauc gap": {"bar": "missed, with an error in a change of 23%, against a bar of 9% and 39% for predicting no change", "least_change_taken_as_resolved": "26%"}, "mean bond length": {"bar": "missed, with an error in a change of 2.7% among films, against a bar of 2% and 22% for predicting no change", "least_change_taken_as_resolved": "4%"}, "mean coordination number": {"bar": "missed, with an error in a change of 13% (15% among films), against a bar of 10% and 69% for predicting no change", "least_change_taken_as_resolved": "17%"}}}, "atoms_in_the_cell": {"O": 72, "Ta": 20, "Ti": 5, "Zr": 6}, "density_g_per_cm3": 6.812, "youngs_modulus_gpa": 117.468, "mean_coordination": 5.968, "mean_bond_length_angstrom": 1.995, "formation_energy_ev_per_atom": -3.181, "static_dielectric_constant": 21.572, "refractive_index": 2.169, "tauc_gap_ev": 4.504, "bulk_modulus_gpa": 94.998, "shear_modulus_gpa": 45.393, "electronic_dielectric_constant": 4.511, "hse06_gap_between_levels_at_gamma_ev": 4.646, "failures": [], "structure_from_the_learned_potential": {"cubic_cell_side_angstrom": 11.134, "positions_angstrom": {"O": [[10.39, 10.593, 7.582], [6.674, 6.834, 2.394], [1.61, 6.317, 10.993], [6.139, 6.313, 10.681], [6.944, 1.432, 8.721], [9.941, 8.693, 2.854], [7.517, 10.296, 7.242], [0.65, 6.763, 2.591], [7.894, 9.042, 1.016], [2.768, 2.812, 0.539], [0.157, 2.01, 4.766], [6.376, 7.982, 6.018], [2.603, 1.542, 3.66], [10.563, 4.123, 7.077], [2.535, 8.352, 1.104], [11.033, 3.785, 10.795], [9.811, 1.848, 9.793], [5.785, 0.279, 5.281], [2.193, 4.04, 6.9], [4.553, 2.951, 2.66], [9.019, 6.011, 3.556], [0.73, 2.483, 2.252], [2.79, 4.322, 4.06], [3.612, 10.093, 10.483], [4.212, 2.947, 6.24], [2.337, 9.132, 6.759], [6.842, 4.262, 2.665], [4.617, 0.391, 2.356], [7.292, 2.114, 0.081], [3.225, 7.154, 3.462], [0.104, 7.109, 7.52], [5.118, 9.126, 1.759], [2.9, 0.772, 6.142], [5.485, 3.63, 0.433], [0.106, 5.733, 5.132], [0.737, 1.89, 7.409], [6.26, 4.237, 9.135], [11.08, 10.503, 5.198], [10.089, 0.051, 2.5], [4.164, 2.21, 8.828], [9.32, 1.82, 7.307], [4.736, 5.557, 7.325], [9.099, 10.52, 10.288], [0.767, 5.096, 8.945], [7.912, 5.428, 5.903], [6.816, 6.535, 8.315], [4.782, 9.848, 7.791], [9.363, 6.816, 9.696], [4.932, 1.204, 11.061], [7.573, 9.642, 3.842], [5.442, 5.365, 4.97], [4.353, 9.328, 5.149], [1.679, 2.704, 9.396], [8.987, 0.663, 4.841], [3.499, 4.893, 9.825], [2.515, 0.278, 8.6], [7.038, 2.909, 5.107], [7.068, 1.337, 2.802], [4.227, 5.853, 1.463], [3.895, 7.641, 9.084], [9.332, 3.349, 3.933], [2.115, 0.188, 0.931], [2.697, 6.398, 6.016], [9.365, 2.58, 1.548], [2.75, 9.872, 3.353], [9.022, 4.138, 9.164], [1.268, 8.857, 8.968], [7.979, 4.82, 0.285], [1.84, 4.705, 1.584], [10.918, 8.468, 0.145], [1.0, 8.208, 4.829], [9.721, 8.372, 5.341]], "Ta": [[7.921, 4.469, 4.223], [2.6, 3.054, 2.621], [5.692, 1.906, 1.618], [3.33, 9.996, 1.542], [2.852, 8.103, 5.049], [3.136, 9.494, 8.723], [10.822, 3.147, 8.777], [10.356, 1.888, 3.064], [2.784, 2.102, 7.411], [0.752, 5.392, 6.85], [5.878, 2.504, 9.72], [6.003, 5.315, 1.259], [10.499, 7.071, 3.939], [2.388, 6.604, 1.823], [7.965, 5.625, 9.636], [1.747, 4.313, 10.744], [3.824, 4.677, 5.638], [10.618, 1.013, 6.206], [6.781, 8.674, 2.395], [4.816, 6.018, 9.171]], "Ti": [[7.219, 1.24, 4.618], [8.906, 3.062, 11.097], [6.418, 6.273, 6.449], [9.501, 9.862, 4.208], [5.998, 9.751, 6.451]], "Zr": [[0.268, 7.266, 9.771], [9.759, 9.808, 0.845], [2.927, 1.09, 10.457], [3.838, 0.157, 4.432], [8.642, 0.26, 8.583], [0.29, 9.027, 6.753]]}}, "structure_relaxed_by_dft": {"cubic_cell_side_angstrom": 11.065, "positions_angstrom": {"O": [[10.343, 10.543, 7.555], [6.598, 6.724, 2.487], [1.595, 6.274, 10.911], [6.084, 6.296, 10.617], [6.908, 1.425, 8.628], [9.816, 8.634, 2.861], [7.522, 10.265, 7.11], [0.623, 6.747, 2.565], [7.802, 8.906, 1.07], [2.745, 2.801, 0.532], [0.19, 2.04, 4.74], [6.408, 7.911, 5.901], [2.555, 1.506, 3.609], [10.529, 4.083, 6.969], [2.51, 8.298, 1.074], [10.904, 3.772, 10.73], [9.727, 1.826, 9.751], [5.715, 0.311, 5.291], [2.242, 4.014, 6.861], [4.496, 2.934, 2.624], [8.92, 5.959, 3.534], [0.682, 2.461, 2.215], [2.762, 4.307, 4.032], [3.621, 10.035, 10.428], [4.216, 2.891, 6.14], [2.366, 9.065, 6.712], [6.791, 4.103, 2.601], [4.608, 0.378, 2.33], [7.265, 2.121, 0.079], [3.23, 7.061, 3.437], [0.114, 7.069, 7.467], [5.085, 9.022, 1.793], [2.844, 0.739, 6.082], [5.442, 3.623, 0.392], [0.127, 5.68, 5.072], [0.765, 1.887, 7.354], [6.231, 4.246, 9.05], [11.024, 10.446, 5.159], [9.974, 0.05, 2.518], [4.145, 2.22, 8.77], [9.307, 1.862, 7.305], [4.734, 5.513, 7.244], [8.955, 10.443, 10.263], [0.747, 5.048, 8.87], [7.928, 5.385, 5.933], [6.757, 6.58, 8.271], [4.806, 9.763, 7.72], [9.303, 6.813, 9.627], [4.919, 1.217, 10.993], [7.492, 9.625, 3.914], [5.523, 5.269, 4.891], [4.398, 9.251, 5.068], [1.639, 2.672, 9.34], [8.958, 0.695, 4.839], [3.447, 4.843, 9.735], [2.531, 0.279, 8.529], [6.941, 2.898, 5.144], [7.044, 1.312, 2.836], [4.183, 5.796, 1.421], [3.841, 7.577, 9.01], [9.216, 3.339, 3.969], [2.093, 0.198, 0.938], [2.696, 6.353, 5.957], [9.27, 2.608, 1.579], [2.734, 9.774, 3.344], [8.961, 4.137, 9.056], [1.269, 8.839, 8.912], [7.936, 4.832, 0.285], [1.77, 4.673, 1.571], [10.848, 8.433, 0.153], [0.992, 8.163, 4.789], [9.654, 8.312, 5.344]], "Ta": [[7.785, 4.452, 4.229], [2.54, 3.035, 2.594], [5.699, 1.929, 1.621], [3.321, 9.934, 1.516], [2.856, 8.068, 4.98], [3.144, 9.432, 8.648], [10.722, 3.113, 8.674], [10.246, 1.893, 3.078], [2.789, 2.085, 7.352], [0.793, 5.362, 6.796], [5.861, 2.501, 9.656], [5.978, 5.279, 1.259], [10.413, 7.01, 3.93], [2.367, 6.552, 1.798], [7.906, 5.621, 9.56], [1.707, 4.276, 10.667], [3.852, 4.639, 5.573], [10.573, 1.025, 6.158], [6.719, 8.578, 2.484], [4.779, 5.964, 9.109]], "Ti": [[7.164, 1.238, 4.65], [8.899, 3.085, 11.04], [6.428, 6.232, 6.42], [9.408, 9.815, 4.212], [5.997, 9.679, 6.358]], "Zr": [[0.269, 7.245, 9.709], [9.65, 9.73, 0.88], [2.913, 1.087, 10.393], [3.805, 0.164, 4.396], [8.595, 0.253, 8.545], [0.302, 8.977, 6.705]]}}, "run_times": ["melt and quench on the learned potential PET-MAD-S 1.6 (with VASP's single points, to correct its pressure), 6 runs (96 to 103 atoms): 7,077 to 8,104 s each on 4 vCPUs (AMD EPYC).", "r²SCAN+rVV10 relaxation in VASP, 6 runs (96 to 103 atoms): 418 to 3,386 s each on 16 vCPUs (AMD EPYC, Intel Xeon).", "r²SCAN response to a field in VASP, 4 runs (96 to 103 atoms): 2,239 to 3,453 s each on 16 vCPUs (AMD EPYC).", "r²SCAN+rVV10 force constants in VASP, 4 runs (96 to 103 atoms): 568 to 717 s each on 16 vCPUs (AMD EPYC, Intel Xeon).", "r²SCAN+rVV10 elastic constants in VASP, 6 runs (96 to 103 atoms): 928 to 1,637 s each on 16 vCPUs (AMD EPYC, Intel Xeon).", "HSE06 levels in VASP, 4 runs (96 to 103 atoms): 240 to 341 s each on 16 vCPUs (AMD EPYC, Intel Xeon).", "r²SCAN optical spectrum in VASP, 4 runs (96 to 103 atoms): 581 to 1,073 s each on 16 vCPUs (AMD EPYC, Intel Xeon)."]}